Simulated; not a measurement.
{"formula": "Fr2KMn2F7", "space_group": "I4/mmm", "property": "electric field gradients and quadrupole couplings", "method": {"name": "r²SCAN+U (U = 1.7 eV on Mn)", "program": "dft", "known_error": "In our tests on 74 crystals, none a known magnet or with a U, 83 quadrupole couplings lay typically 10% from the measured ones, but small ones can be far off, and in four salts with nearly degenerate d orbitals Fe's Mössbauer splittings were mostly 1.6 to 3 times too large."}, "notes": ["The gradients are for atoms at rest. Vzz is the tensor's principal value of largest size. A coupling is the size of eQVzz/h, for the isotope's tabulated quadrupole moment Q (Stone, IAEA, INDC(NDS)-0833, 2021). A site's number counts its element's sites in the structure's order.", "We haven't compared a gradient at Fr with measurement, so the known error doesn't cover it.", "The gradients are those of the magnetic state, whose order, uneven filling of the orbitals or slight distortion can give a site a gradient or an asymmetry that the structure's symmetry forbids. Where it makes a site's atoms differ, the largest is given. An NQR line leaves out the hyperfine field of that order, which would split it.", "The values leave out spin–orbit coupling.", "The remaining notes are on the crystal's structure and ground state.", "Nearly all the compounds of Fr from which the hull is built are copies of like elements' compounds, so a missing competing phase is likelier than usual.", "In our tests on five chlorides and bromides, the gap in r²SCAN with a U was up to 1.5 eV too narrow. We have tested no fluoride, whose gap may be several eV too narrow.", "r²SCAN+U can choose the wrong magnetic order, or give one to a crystal that really has none."], "structure": {"cell": {"a": 4.305, "c": 23.544}, "sites": [["Fr", "4e", 0, 0, 0.1839], ["K", "2a", 0, 0, 0], ["Mn", "4e", 0, 0, 0.4119], ["F", "2b", 0, 0, 0.5], ["F", "4e", 0, 0, 0.3226], ["F", "8g", 0, 0.5, 0.0857]], "relaxed_in": "r²SCAN+U (U = 1.7 eV on Mn)", "starting_structure": "a guess, made by putting other elements into another crystal's structure, with its cell estimated from like compounds, by learned potentials and a fit to DFT's volumes"}, "values": {"sites": {"Fr": {"Vzz_1e21_V_per_m2": 7.8, "asymmetry": 0.0}, "K": {"Vzz_1e21_V_per_m2": 0.038, "asymmetry": 0.05, "isotope": "39K", "quadrupole_coupling_size_MHz": 0.056, "highest_NQR_line_MHz": 0.028}, "Mn": {"Vzz_1e21_V_per_m2": -2.29, "asymmetry": 0.0, "Vzz_axis": "along c (towards a neighbouring F)", "isotope": "55Mn", "quadrupole_coupling_size_MHz": 18.2, "highest_NQR_line_MHz": 5.47}, "F1": {"Vzz_1e21_V_per_m2": 6.36, "asymmetry": 0.0}, "F2": {"Vzz_1e21_V_per_m2": 4.07, "asymmetry": 0.0}, "F3": {"Vzz_1e21_V_per_m2": 6.06, "asymmetry": 0.05}}}, "ground_state": {"method": "r²SCAN+U", "program": "dft", "energy_above_hull_meV_per_atom": 4, "magnetic_order": "antiferromagnetic"}, "notes_on_the_results": {"notes": ["By Löwdin's projections, Mn's d orbitals hold 5.21 electrons, and dxy + dx²−y² − (dxz + dyz)/2 − dz² is −0.01, with z along the axis of Vzz. These counts move charge from anions to cations, so they compare only between sites with like neighbours, and to about 0.03 electron. A positive imbalance makes Vzz more positive, but uneven p orbitals, which aren't counted, often outweigh it."]}, "run_times": {"this_property": ["r²SCAN+U single point with electric field gradients (24 atoms, 100 k-points, spin-polarised): 20 s on 16 vCPUs (Intel Xeon).", "r²SCAN+U single point (24 atoms, 100 k-points, spin-polarised): 44 s on 16 vCPUs (Intel Xeon).", "Together these used 17 vCPU-minutes."]}}